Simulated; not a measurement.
{"formula": "C9H6Br2Cl2N4O2", "space_group": "P-1", "property": "refractive index and optical absorption", "method": {"name": "r²SCAN+rVV10 by independent particles, moved to HSE06's gap, without excitons, local fields, phonons or spin–orbit coupling", "program": "dft", "known_error": "In our tests on three crystals of molecules or rare-gas atoms the refractive index was 6 to 9% too high, partly because their relaxed cells are denser than the measured ones."}, "notes": ["Local fields, which are strong in a molecule or a molecular ion, would lower the index most along its bonds, and can halve the birefringence, though they hardly changed a carbonate's.", "The onsets rest on HSE06's gap, which is too narrow in such crystals, and leave out excitons, which lower a real edge and so take back much of that error, or reverse it. In our two tests, that gap lay 0.3 and 0.4 eV above the measured edge of absorption.", "Coordinates of k are in the reciprocal axes of the conventional cell."], "caution": "The crystal's structure or ground state is in some doubt; see the notes after the results.", "structure": {"cell": {"a": 6.832, "b": 8.559, "c": 10.973, "alpha": 99.58, "beta": 99.73, "gamma": 94.57}, "sites": [["C", "2i", -0.0023, 0.1143, 0.3665], ["C", "2i", 0.0861, 0.5393, 0.7594], ["C", "2i", 0.0912, 0.5301, 0.229], ["C", "2i", 0.1443, 0.0271, 0.1847], ["C", "2i", 0.1473, 0.6797, 0.8645], ["C", "2i", 0.1528, 0.4398, 0.1152], ["C", "2i", 0.1497, 0.1316, 0.2995], ["C", "2i", 0.1602, 0.0019, 0.6827], ["C", "2i", 0.1665, 0.0991, 0.8008], ["H", "2i", 0.0067, 0.2264, -0.0124], ["H", "2i", 0.0025, 0.1911, 0.4562], ["H", "2i", 0.2904, 0.9552, 0.0395], ["H", "2i", 0.3198, 0.2883, 0.9344], ["H", "2i", 0.4182, 0.1113, 0.1538], ["H", "2i", 0.4312, 0.2311, 0.8068], ["O", "2i", 0.2953, 0.7755, 0.885], ["O", "2i", 0.3042, 0.4669, 0.0745], ["N", "2i", -0.0013, 0.6811, 0.9358], ["N", "2i", 0.0141, 0.0826, 0.8626], ["N", "2i", 0.2933, 0.035, 0.1192], ["N", "2i", 0.3228, 0.2085, 0.8554], ["Br", "2i", 0.2312, 0.4816, 0.6352], ["Br", "2i", 0.2504, 0.7012, 0.3324], ["Cl", "2i", 0.3507, 0.0286, 0.5998], ["Cl", "2i", 0.3492, 0.2777, 0.3545]], "relaxed_in": "r²SCAN+rVV10", "starting_structure": "a measured one from the Crystallography Open Database"}, "values": {"refractive_index_at_long_wavelengths": 1.93, "electronic_permittivity": 3.71, "refractive_index_at_589_nm": 1.97, "refractive_index_at_589_nm_by_polarisation": {"at 43° from c": 1.37, "at 47° from c": 2.06, "at 37° from a": 2.36}, "birefringence_at_long_wavelengths": 0.551, "birefringence_at_589_nm": 0.99, "abbe_number": null, "onset_of_direct_absorption_at_1_per_μm_eV": 1.8, "onset_above_band_gap_eV": 0.12, "onset_of_direct_absorption_at_10_per_μm_eV": 3.51, "direct_absorption_at_589_nm_per_μm": 3.9, "efficiency_of_an_ideal_solar_cell_0.5_μm_thick_by_direct_absorption_percent": 14.6}, "ground_state": {"method": "r²SCAN+rVV10", "program": "dft", "energy_above_hull_meV_per_atom": 217, "magnetic_order": "none"}, "notes_on_the_results": {"notes": ["Every transition is moved up by 0.72 eV, which makes the least direct gap 1.80 eV, as in HSE06. The band gap in HSE06 is 1.67 eV, and without phonons nothing is absorbed between the two.", "The transition across r²SCAN+rVV10's least direct gap, at the zone-boundary point k = (0.5, 0.5, −0.5), is weak: its Kane energy 2|p|²/m is 0.12 eV, as a mean over polarisations. The first transition at that point whose mean Kane energy is 1 eV or more lies 2.07 eV higher.", "Some polarisation reaches 1 per μm at 1.80 eV, and at 1.93 eV all of them do, a spread of 0.14 eV. The first polarisation lies at 18° from b and the last at 32° from c, 86° apart.", "Up to 9 eV, the mean ε₂, smoothed by 0.1 eV, has 5 peaks, of which the lowest in energy and the most prominent are 1.3 at 2.0 eV, 3.0 at 4.1 eV, 3.8 at 4.9 eV and 3.2 at 6.5 eV.", "Light of 589 nm lies above the direct gap, so the index there is the real part of a complex one, which we haven't tested and which can change fast with the wavelength. The mean index doesn't rise from 656 nm to 486, where it is 2.19 and 1.92, so it has no Abbe number.", "Sunlight (AM1.5G) offers 23.2 mA/cm² above the band gap of 1.67 eV, of which a film 500 nm thick on a mirror, with no reflection at its front, absorbs 11.7 by direct transitions. With only the radiative loss of a perfect absorber with that gap, a film's efficiency would be 14.6%.", "The remaining notes are on the crystal's structure and ground state.", "In our tests on crystals of molecules, so narrow a gap in r²SCAN+rVV10 was typically 25 to 40% narrower than HSE06's, which may itself be too narrow."]}, "run_times": {"this_property": ["HSE06 single point with band energies (50 atoms, 20 k-points, bands at 6 k-points): 42 s on 32 vCPUs (Intel Xeon).", "r²SCAN+rVV10 single point with independent-particle optics (50 atoms, 60 k-points, 240 bands, k·p interpolation between the k-points): 1.8 min on 16 vCPUs (Intel Xeon).", "r²SCAN+rVV10 single point with independent-particle optics (50 atoms, 60 k-points, 1 k-point for the optics, 62 empty bands): 72 s on 16 vCPUs (Intel Xeon).", "Together these used 70 vCPU-minutes."]}}